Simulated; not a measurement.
{"formula": "Zr2NiPt", "space_group": "Amm2", "property": "orbital make-up of the electronic states", "method": {"name": "r²SCAN, with Löwdin's projections of the states", "program": "our DFT code", "known_error": "In our tests on 61 crystals, our DFT code and VASP agreed within 0.05 eV on a centre and 1 point on a share nine times in ten, but another choice of orbitals often changes a share by 10 to 60% of itself, and typically moves a centre by 0.1 eV, or by 0.3 for an early metal's d and 0.7 for a metal's p."}, "notes": ["Our DFT code projects the states on free atoms' orbitals, made orthogonal by Löwdin's method, and our own script averages over energy, so counts and shares are approximate.", "A shell's centre is the mean energy of the middle 80% of its filled states, over all its element's atoms, and its marks are the means around their 10% and 90% points. Its count includes its share of the bonds, so a formally empty shell has one too.", "Energies are from the Fermi level, and states are counted down to −12 eV, or −17 for Zr 4d. A shell may have gaps between its marks, so its centre is a mean and needn't be a level. Weight in a distant band can pull a mark far out, and the centre too.", "Densities of states are of both spins, and are converged to about 5%, except beside narrow peaks and in dips. Those at the Fermi level are averaged over about 0.1 eV, so beside a steep edge they take in its tail.", "The rest of the states lies in shells that aren't named, such as most elements' outer s, or in no orbital, as between the atoms. Most metals' empty p shells aren't projected on, so their neighbours' counts and shares take in part of that weight.", "These states are calculated without spin–orbit coupling, which would split Pt 5d."], "structure": {"cell": {"a": 4.155, "b": 3.394, "c": 10.197}, "sites": [["Zr", "2a", 0, 0, 0], ["Zr", "2b", 0.5, 0, 0.2821], ["Ni", "2a", 0, 0, 0.7346], ["Pt", "2b", 0.5, 0, 0.5591]], "relaxed_in": "r²SCAN", "starting_structure": "a calculated one from the Open Quantum Materials Database"}, "values": {"filled_shells": {"Zr 4d": {"electrons_per_atom": 3.0, "centre_eV": -2.47, "lower_mark_eV": -5.2, "upper_mark_eV": -0.4}, "Ni 3d": {"electrons_per_atom": 8.8, "centre_eV": -2.17, "lower_mark_eV": -3.2, "upper_mark_eV": -1.5}, "Pt 5d": {"electrons_per_atom": 8.8, "centre_eV": -4.39, "lower_mark_eV": -5.3, "upper_mark_eV": -2.6}}, "states_at_the_fermi_level_per_eV_per_atom": 0.46, "mean_states_per_eV_per_atom_in_ranges_from_the_fermi_level": {"−1.5 to 0 eV": 0.67, "−0.3 to 0 eV": 0.53, "0 to 0.3 eV": 0.56, "0 to 1.5 eV": 0.92}, "shares_at_the_fermi_level_percent": {"Zr 4d": 61, "Ni 3d": 11, "Pt 5d": 5, "the rest": 22}, "states_at_the_fermi_level_per_eV_per_atom_of_its_element": {"Zr 4d": 0.56, "Ni 3d": 0.21, "Pt 5d": 0.099}}, "ground_state": {"method": "r²SCAN", "program": "our DFT code", "energy_above_hull_meV_per_atom": 14, "magnetic_order": "none"}, "notes_on_the_results": {"notes": ["Within 1.5 eV of the Fermi level the density of states, per eV and atom and averaged over about 0.1 eV, is highest (1.21) at +0.70 eV. Within 1.5 eV of the Fermi level it is lowest (0.43) at the lower end of that range.", "The remaining notes are on the crystal's structure and ground state.", "Another structure of this formula, one from Alexandria in space group P2_1/m, lies 11 meV per atom below the crystal."]}, "run_times": {"this_property": ["Our DFT code, r²SCAN single point with density of states (4 atoms, 1,089 k-points, 6,400-point k-mesh for the density of states): 28 s on 16 vCPUs (AMD EPYC)."]}}